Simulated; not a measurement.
{"formula": "C13H15NO3", "space_group": "P-1", "property": "Bader charges", "method": {"name": "r²SCAN+rVV10, with Bader's analysis of the density", "program": "our DFT code", "known_error": "In our tests on over 100 crystals, our DFT code's and VASP's mean charges of an element differed by 0.01 e in the median, and by about 0.3 e at most, in perchlorates, where our DFT code's match a calculation with all the electrons."}, "notes": ["Sites are numbered by element in the order of the structure's list, and are given only where an element's atoms differ by 0.05 e or more.", "A Bader charge is not an oxidation state: in a salt it's usually smaller, and in an alloy it also counts how the atoms share the space.", "Our own script averages the atoms' charges, and gives any maximum of the density on a bond between two like atoms of a non-metal or metalloid to those atoms.", "The remaining notes are on the crystal's structure and ground state.", "In a crystal of molecules, the gap in r²SCAN+rVV10 was typically 35 to 45% narrower than by G₀W₀ in our tests."], "structure": {"cell": {"a": 5.048, "b": 10.274, "c": 11.39, "alpha": 106.71, "beta": 102.07, "gamma": 93.82}, "sites": [["C", "2i", 0.0159, 0.23, 0.1593], ["C", "2i", 0.0221, 0.3549, 0.2742], ["C", "2i", 0.0432, 0.4921, 0.2524], ["C", "2i", 0.161, 0.4905, 0.856], ["C", "2i", 0.1719, 0.8753, 0.8331], ["C", "2i", 0.19, 0.1681, 0.5229], ["C", "2i", 0.2346, 0.5939, 0.3297], ["C", "2i", 0.227, 0.6791, 0.674], ["C", "2i", 0.3059, 0.8291, 0.7379], ["C", "2i", 0.3499, 0.0478, 0.3484], ["C", "2i", 0.4359, 0.0563, 0.8333], ["C", "2i", 0.4429, 0.7983, 0.1269], ["C", "2i", 0.4747, 0.943, 0.736], ["H", "2i", -0.0223, 0.1295, 0.4737], ["H", "2i", 0.134, 0.558, 0.9451], ["H", "2i", 0.1368, 0.3852, 0.8586], ["H", "2i", 0.2063, 0.3519, 0.3438], ["H", "2i", 0.1759, 0.651, 0.5712], ["H", "2i", 0.1948, 0.0799, 0.9645], ["H", "2i", 0.2082, 0.2738, 0.5821], ["H", "2i", 0.2457, 0.6963, 0.3208], ["H", "2i", 0.2205, 0.7893, 0.1097], ["H", "2i", 0.2645, 0.1031, 0.5795], ["H", "2i", 0.3824, 0.578, 0.4067], ["H", "2i", 0.3716, 0.5177, 0.8516], ["H", "2i", 0.3934, 0.6226, 0.7016], ["H", "2i", 0.4988, 0.2593, 0.958], ["H", "2i", 0.512, 0.7526, 0.2015], ["O", "2i", 0.1588, 0.2273, 0.083], ["O", "2i", 0.2157, 0.9432, 0.345], ["O", "2i", 0.355, 0.1703, 0.4344], ["N", "2i", 0.2549, 0.0136, 0.8908]], "relaxed_in": "r²SCAN+rVV10", "starting_structure": "a measured one from the Crystallography Open Database"}, "values": {"mean_charges_e": {"C": 0.29, "H": 0.08, "O": -1.21, "N": -1.36}, "charges_of_unlike_sites_e": {"C1": 1.0, "C2": 0.0, "C3": -0.04, "C4": -0.03, "C5": 0.37, "C6": 0.43, "C7": -0.09, "C8": 0.02, "C9": -0.02, "C10": 1.61, "C11": 0.5, "C12": 0.0, "C13": 0.0, "H1": 0.07, "H2": 0.03, "H3": 0.02, "H4": 0.05, "H5": 0.05, "H6": 0.53, "H7": 0.05, "H8": 0.08, "H9": 0.07, "H10": 0.06, "H11": 0.02, "H12": 0.03, "H13": 0.05, "H14": 0.06, "H15": 0.06, "O1": -1.24, "O2": -1.23, "O3": -1.15}, "mean_basin_volumes_Å3": {"C": 9.0, "H": 6.2, "O": 16.2, "N": 14.0}}, "ground_state": {"method": "r²SCAN+rVV10", "program": "our DFT code", "energy_above_hull_meV_per_atom": 177, "magnetic_order": "none"}, "notes_on_the_results": {"notes": ["The remaining notes are on the crystal's structure and ground state.", "Its volume ends 9% smaller than in the measured structure from which it began. The calculation leaves out thermal and zero-point expansion."]}, "run_times": {"this_property": ["Our DFT code, r²SCAN+rVV10 single point with Bader charges (64 atoms, 84 k-points): 33 s on 16 vCPUs (AMD EPYC)."]}}